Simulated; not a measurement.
{"formula": "LiDyO2", "space_group": "Pnma", "property": "refractive index and optical absorption", "method": {"name": "r²SCAN by independent particles, moved to HSE06's gap, without excitons, local fields, phonons or spin–orbit coupling", "program": "our DFT code"}, "notes": ["The 4f electrons of Dy are held in the core, so every transition from or to them is missing, and the real crystal can absorb light below these onsets.", "The onsets share the error of HSE06's gap. In our tests on 19 crystals other than halides to which it gave over 6 eV, HSE06 missed the measured gap, mostly an edge of absorption, by 0.65 eV on average, and was usually too narrow.", "The remaining notes are on the crystal's structure and ground state.", "Dy is calculated as trivalent, with its 4f electrons held in the core, so their moment and levels are left out. Its PAW file is pslibrary's, regenerated with an added f projector that was set by agreement with VASP.", "The gap in r²SCAN is usually too narrow, but the 4f levels that are left out, above all Pr's and Tb's, can really lie inside a wide gap, and make the real one narrower still."], "caution": "The crystal's structure or ground state is in some doubt; see the notes after the results.", "values": {"refractive_index_at_long_wavelengths": 1.84, "electronic_permittivity": 3.38, "refractive_index_at_589_nm": 1.87, "refractive_index_at_589_nm_by_polarisation": {"along a": 1.86, "along b": 1.9, "along c": 1.83}, "birefringence_at_long_wavelengths": 0.067, "birefringence_at_589_nm": 0.072, "abbe_number": 46, "onset_of_direct_absorption_at_1_per_μm_eV": 6.36, "onset_above_band_gap_eV": 0.08, "onset_of_direct_absorption_at_10_per_μm_eV": 6.78, "direct_absorption_at_589_nm_per_μm": 0, "efficiency_of_an_ideal_solar_cell_0.5_μm_thick_by_direct_absorption_percent": 0.0}, "structure": {"cell": {"a": 11.147, "b": 3.366, "c": 5.266}, "sites": [["Li", "4c", 0.0665, 0.25, 0.0962], ["Dy", "4c", 0.3597, 0.25, 0.0457], ["O", "4c", 0.0266, 0.25, 0.7421], ["O", "4c", 0.2049, 0.25, 0.3056]], "relaxed_in": "r²SCAN", "starting_structure": "a calculated one from the Materials Project"}, "ground_state": {"method": "r²SCAN", "program": "our DFT code", "energy_above_hull_meV_per_atom": 0, "magnetic_order_without_4f_moments": "none"}, "notes_on_the_results": {"notes": ["Every transition is moved up by 0.99 eV, which makes the least direct gap 6.31 eV, as in HSE06. The band gap in HSE06 is 6.29 eV, and without phonons nothing is absorbed between the two.", "The transition across r²SCAN's least direct gap, at Γ, is forbidden or nearly so: its Kane energy 2|p|²/m is under 0.01 eV. The first transition at that point whose mean Kane energy is 1 eV or more lies 0.06 eV higher.", "The polarisations' onsets lie close together: their spread, from where one reaches 1 per μm to where all do, is 0.04 eV.", "Up to 13 eV, the mean ε₂, smoothed, has peaks of 3.8 at 7.3 eV and 5.2 at 9.0 eV.", "The remaining notes are on the crystal's structure and ground state.", "Learned potentials relaxed some other structures of this formula and put them higher, and DFT didn't calculate them, so one may still be lower."], "on_the_method": {"known_error": "We have no test with 4f electrons held in the core, and in our tests on 54 other crystals with direct gaps over 1.2 eV, it missed the refractive index measured below the gap by 3% on average."}}, "run_times": {"this_property": ["Our DFT code, HSE06 single point with band energies (16 atoms, 24 k-points, bands at 6 k-points): 55 s on 16 vCPUs (AMD EPYC).", "Our DFT code, r²SCAN single point with independent-particle optics, 2 runs (16 atoms, 84 k-points): 14 s (1 k-point for the optics, 49 empty bands) and 3.3 min (65 empty bands) on 4 vCPUs (AMD EPYC).", "Together these used 29 vCPU-minutes."]}}